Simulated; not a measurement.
{"formula": "FeS", "space_group": "Cmme", "property": "band gap", "method": {"name": "HSE06, without phonons or spin–orbit coupling", "program": "The DFT code for HSE06 without symmetry, with its own PAW data, and the DFT code for the rest", "known_error": "In our tests on 44 magnetic insulators of 3d metals, HSE06 missed the measured gap, mostly an edge of absorption, by 0.7 eV on average, and was usually too wide."}, "notes": ["Whether the gap is direct is judged in the zone of the magnetic cell, which is twice as large as the crystal's primitive cell and folds its bands.", "HSE06 can open a false gap in a magnetic chalcogenide, pnictide or intermetallic compound of V, Cr, Fe, Co or Ni that is really a metal, or make a real gap far too wide: in one of our tests three times the measured one.", "The remaining notes are on the crystal's structure and ground state.", "In square sheets of Fe in tetrahedra, r²SCAN gives moments that are too large, and often a gap. Real crystals with such sheets are mostly metals, with smaller moments or, as in FeSe and LiFeAs, no magnetic order.", "r²SCAN+rVV10 can choose the wrong magnetic order, or give one to a crystal that really has none."], "caution": "The crystal's structure or ground state is in some doubt; see the notes after the results.", "values": {"band_gap_eV": 2.02, "gap_type": "indirect", "least_direct_gap_eV": 2.24}, "measured": ["Measured on FeS (P-62c): band gap 0.1 eV (p-type).", "Measured on FeS (hexagonal troilite, P-62c): band gap 0.04 eV."], "structure": {"cell": {"a": 5.303, "b": 5.51, "c": 5.025}, "sites": [["Fe", "4a", 0.25, 0, 0], ["S", "4g", 0, 0.25, 0.2506]], "relaxed_in": "r²SCAN+rVV10", "starting_structure": "a calculated one from the Open Quantum Materials Database"}, "ground_state": {"method": "r²SCAN+rVV10", "program": "dft", "energy_above_hull_meV_per_atom": 0, "band_gap_eV": 0.55, "magnetic_order": "antiferromagnetic"}, "notes_on_the_results": {"notes": ["HSE06 was run without symmetry, from five starts, in each of which it was first converged with the atoms moved at random by about 0.03 Å in each coordinate.", "Three of them reached the state that is given.", "That state lies 7.4 meV per atom below the one that HSE06 reaches from the usual start, with symmetry, on the same structure.", "Another start ended 2.4 meV per atom above the given state, with a gap on the k-mesh that is 0.09 eV narrower.", "Further starts, or a larger cell, might reach a lower state.", "The structure wasn't relaxed in HSE06's state, and any distortion would change the gap.", "If that state has less symmetry than the structure, an edge may lie at only some of the k-points that the structure makes equivalent.", "The remaining notes are on the crystal's structure and ground state.", "The crystal's relaxation moved far from the starting structure.", "The crystal's relaxation began in space group Cmce with 8 atoms in the primitive cell, and ended within 0.03 Å of the higher symmetry of space group Cmme."]}, "run_times": {"this_property": ["HSE06 single point with band energies (8 atoms, 48 k-points, bands at 7 k-points, spin-polarised): 23 s on 16 vCPUs (AMD EPYC).", "HSE06 single point with band energies (8 atoms, 48 k-points, spin-polarised, from the usual start, bands at 7 k-points): 1.8 min on 16 vCPUs (Intel Xeon).", "HSE06 search for a lower state (8 atoms, 48 k-points, spin-polarised, without symmetry, with all 5 starts and their SCFs on moved atoms, bands at 11 k-points): 5.9 min on 16 vCPUs (Intel Xeon).", "Together these used 2.2 vCPU-hours."]}}